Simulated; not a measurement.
{"formula": "SrSiN2", "space_group": "P2_1/c", "property": "point defect", "of": {"defect": "O on N's site", "site": ["N", "4e", 0.2932, 0.0899, 0.9162]}, "method": {"name": "r²SCAN supercell at one k-point, searched from several starting structures in PBEsol, relaxed in VASP, given its energies by single points in our DFT code, corrected for its size, and set against HSE06's band edges", "program": "VASP 6.6.1 for the supercells' structures, with our DFT code for their energies, our DFT code for the band edges and the permittivity, and pydefect 0.10.1 for the correction", "known_error": "Twenty donors' levels were 0.15 eV from measured ones on average, but the seven deeper than 0.1 eV were 0.4 off and the worst 1.4; formation energies were 0.5 eV off for Schottky and Frenkel pairs, nearly all in halides, and a like calculation of neutral oxygen vacancies was 0.8 eV off. All those tests but the oxygen vacancies' had VASP's energies for the supercells, and not our DFT code's. The cells weren't relaxed again in our DFT code, which would usually change the energies only slightly. A capture's relaxation and emission peak are more sensitive to that."}, "notes": ["Charges from +1 to −1 were calculated, in a supercell of 64 atoms whose images lie 9.6 Å apart. There, at one mean-value k-point, away from Γ, VASP relaxed nine defect structures with PBEsol, and then, with r²SCAN, the best at each charge that the defect held. A relaxation stops, often at its first step in the second functional, once it is predicted to gain under 4 meV more in the first or 8 meV in the second, and that gain is counted. One that runs out of steps may have up to 50 meV left. The size correction (after Kumagai and Oba) uses a static permittivity of 13.7 to 16.0 by axis. Of two sites it is on the one that is lowest at a charge of +1, by 0.10 eV in PBEsol. Its other charges were started only there, and on another site its levels may differ.", "The remaining notes are on the crystal's structure and ground state.", "The gap in r²SCAN is typically 20 to 30% too narrow, by our tests."], "caution": "Some of these results are doubtful; see the notes after them.", "structure": {"cell": {"a": 5.995, "b": 7.273, "c": 5.509, "beta": 113.49}, "sites": [["Sr", "4e", 0.1617, 0.0707, 0.3241], ["Si", "4e", 0.3926, 0.6413, 0.4343], ["N", "4e", 0.2819, 0.7274, 0.1188], ["N", "4e", 0.2932, 0.0899, 0.9162]], "relaxed_in": "r²SCAN", "starting_structure": "a measured one from the Crystallography Open Database"}, "values": {"host_band_gap_eV": 4.08, "stable_charges": [1, -1], "transition_levels": [{"charges": "+1/-1", "above_valence_band_eV": 3.1, "below_conduction_band_eV": 0.97}], "formation_energy_with_fermi_level_at_valence_band_top_eV": {"+1": -1.5, "0": 1.71, "-1": 4.71}, "formation_energy_with_fermi_level_in_mid_gap_eV": 0.54, "growth_for_these_energies": {"favours_the_defect": "most", "chemical_potentials_from_elements_at_0_K_eV": {"O": -5.29, "N": -2.23}, "in_equilibrium_with": ["solid Sr₂Si₅N₈ from the Materials Project", "solid SrSi from the Materials Project", "solid Sr₂SiO₄ from the Materials Project"]}, "capture_of_a_carrier": {"charge_before": -1, "captures": "hole", "zero_phonon_line_eV": 3.0, "relaxation_energy_eV": 0.99, "mean_phonon_energy_meV": 72, "huang_rhys_factor": 13.7, "classical_barrier_to_nonradiative_capture_eV": 1.02, "emission_peak_if_radiative_eV": 2.01, "emission_width_at_300_K_eV": 0.67}}, "ground_state": {"method": "r²SCAN", "program": "our DFT code", "energy_above_hull_meV_per_atom": 0, "magnetic_order": "none"}, "notes_on_the_results": {"notes": ["Aligned by the mean electrostatic potential, HSE06's valence-band top lies 0.58 eV below r²SCAN's, and its conduction-band bottom 0.09 eV above r²SCAN's, whose gap is 3.41 eV with the supercell's settings. Unless it is said below, a deep level stays put while those edges move, so its depth changes by that edge's shift.", "The formation energies and levels are from single points in our DFT code with r²SCAN, at the same k-point, on the structures that VASP relaxed: the perfect cell's and the defect's at charges of +1, 0 and −1. The elements' energies are our DFT code's too, as the chemical potentials are. The structures, the spins, the orbitals that decide which states count and the relaxation that follows a capture are VASP's. So are r²SCAN's own gap and band edges above.", "The level (+1/−1) takes more than one electron at once (negative U), and there the charge 0 lies 0.10 eV higher.", "At a charge of +1, it has 2 Si at 1.76 to 1.79 Å and 1 Sr at 2.66 Å, where N had 2 Si at 1.77 Å and 1 Sr at 2.58 Å. At a charge of −1, it has 1 Si at 1.66 Å and 1 Sr at 2.37 Å, where N had 2 Si at 1.77 Å and 1 Sr at 2.58 Å (of which 1 Si is now 2.95 Å away), and lies 0.4 Å off the site, and one Si atom has moved 0.8 Å away from the defect's site.", "At a charge of −1 the defect can capture a hole from the valence-band top, which frees 3.00 eV. The atoms then move, by 2.0 amu^½ Å in mass-weighted distance, and give 0.99 eV to phonons, so the emission peaks at 2.01 eV. Of that relaxation, 0.27 eV is the correction for the cell's size, mostly for the ions' polarisation beyond it. The motion and its forces are only those within the cell. By the forces that set off that motion, the phonons' mean energy is 72 meV, and so the Huang–Rhys factor is 14. That makes the band 0.63 eV wide at half its height in the cold, and 0.67 eV at 300 K. The two states' parabolas cross 1.0 eV up, which is the classical barrier to capture without light. Any error in HSE06's gap passes into these energies. This capture is at the level (0/−1), 3.00 eV above the valence-band top and 1.08 eV below the conduction-band bottom. That isn't among the levels above, since the state at a charge of 0 misses being stable by 0.10 eV where it comes nearest. In that state, with one unpaired electron and 73% of the atoms' spin on one Si, two N and one Sr, it has 1 Si at 1.67 Å and 1 Sr at 2.42 Å, where N had 2 Si at 1.77 Å and 1 Sr at 2.58 Å (of which 1 Si is now 2.63 Å away), and lies 0.3 Å off the site. Stiff modes rule the phonons' mean energy, so the Huang–Rhys factor is a lower bound. In our tests in GaN, this method's emission peaks were 0.15 to 0.9 eV too low.", "N₂ and O₂ are taken as no richer than at 1000 K and 1 bar, and all else is at 0 K. With the Fermi level less than 1.50 eV above the valence-band top its energy is below zero, so it would form until it had pushed the Fermi level back.", "Only the nearest neighbours are listed, so longer bonds may be left out. HSE06 often makes so wide a gap too narrow, by a few tenths of an eV or, in the widest, by over 2 eV, so levels may lie further from one edge or both than is given, and one just inside the true gap may be missed. The edges' error also passes into the formation energies of charged states, and of those with a shallow or localised carrier."]}, "run_times": {"this_property": ["Our DFT code, r²SCAN single point, 5 runs: from 7 s (16 atoms, 48 k-points) to 1.7 min (64 atoms, 1 k-point, spin-polarised) on 4 vCPUs, summing to 3.7 min.", "Our DFT code, HSE06 single point with band energies (16 atoms, 24 k-points, bands at 3 k-points): 47 s on 16 vCPUs (AMD EPYC).", "Our DFT code, r²SCAN single point with band energies (16 atoms, 90 k-points, bands at 4 k-points): 13 s on 4 vCPUs (AMD EPYC).", "Our DFT code, r²SCAN DFPT Γ-point phonons, permittivity and Born charges with their ground state (16 atoms, 48 k-points, further k-points of its own for the field's response): 28 s on 16 vCPUs (AMD EPYC).", "pydefect, finite-size charge corrections, 9 runs: 2 to 3 s each on 4 vCPUs, summing to 21 s.", "Its runs, timed or not, include those on the perfect crystal, and any on an element, but not those behind its hull of competing phases."]}}